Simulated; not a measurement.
{"film": "amorphous Ga–Zn oxide (Ga:Zn = 1:5)", "defect": "two H in an oxygen vacancy", "method": "Plane-wave PAW DFT in VASP 6.6.1, with the potentials In_d, Ga_d_GW, Zn, O and H, at 450 eV, in a periodic amorphous cell of about 72 metal atoms, made self-consistent at the one k-point (¼, ¼, ¼). Each run begins with a rough one in PBEsol, which in a charged cell gives a BRMIX warning, as it starts from neutral atoms. Every run is a single point at a structure that r²SCAN relaxed in our DFT code, in a cell that a learned potential had quenched. A defect's structure is a minimum from a search about one site. It needn't be the lowest there, nor its charge the stable one. The cell has one defect for about 100 O, and a uniform background cancels any charge. Its O are matched to the perfect film's by the least movement, which also names any vacant site, and a distance from the defect is from the nearest of that site and its H. r²SCAN and LAK are meta-GGAs, and HSE06 is a screened hybrid. A shift is a core electron's binding energy, as XPS sees it, less its element's mean in the perfect cell. An initial-state shift has no hole, and is that of the depth of r²SCAN's 1s level, for the metals too. A shift with the hole comes from the cost in total energy of taking an electron from one atom's O 1s, In 3d, Ga 2p or Zn 2p shell and out of the cell, while the valence electrons relax, without spin, and the atoms and the other core electrons are held. That cost less the 1s level's depth is set against its mean over eight O, or two atoms of that metal, drawn at random from the perfect cell, and the difference is added to the initial-state shift. A defect's cell is aligned with the perfect one on the levels of the half of the atoms that lie furthest from the defect. The atoms described are any hydroxyl's O, the nearest metal to any H on metal and, where electrons are trapped, the nearby metal or pair of metals whose spheres gain most s electrons in r²SCAN. Beside an H, those must also match the metals that hold the electrons in our DFT code. If that leaves no O or no metal, the most changed one is added, which is that within 4 Å whose 1s level the defect moves most, up or down. In, Ga and Zn count as bonded to O within 2.65, 2.35 and 2.5 Å, and to H within 2.45, 2.2 and 2.25, and H to O within 1.3.", "film's_making": "The film is modelled by 7 cubic, periodic and stoichiometric cells of 150 atoms, with no surface and no hydrogen of their own. A learned potential cooled each from a melt, at 30 K/ps from 1,900 to 700 K, at no pressure. Most compositions were cooled more slowly, but those like this one then tend to crystallise. 1 more of this film's cells was dropped for beginning to crystallise. r²SCAN relaxed the cells to zero pressure, though a cube keeps a shear stress of about 1 GPa, and aged them: it put a vacancy (neutral, and +2) or a proton at each O, or a hydride beside each metal atom, relaxed, undid that and relaxed again, and kept any form that was over 0.04 eV lower with no O–O or metal–metal bond. A wider search can still find lower ones. A sputtered or ALD film isn't made so, and its structure may differ.", "known_errors": "An initial-state shift can have the wrong sign beside a defect: in our first 450 or so defects, r²SCAN's hole added 0.4 to 1.0 eV at a hydroxyl, and took 0.3 to 1.0 eV from a metal with trapped electrons, 0.2 ± 0.1 from a hydride's metal and 0.1 ± 0.2 from an O beside a vacancy. Beside a charged defect that was alone, with no free carriers, the shifts would be roughly 0.2 eV higher for each positive charge and lower for each negative one, which can be 100% of them, and that isn't added. The few drawn atoms leave the zero of the shifts with a hole unsure by about 0.04 eV, or 8% of a shift of 0.5 eV. In five defects' cells, a cutoff of 600 eV or four k-points moved r²SCAN's shifts by at most 0.01 eV, or 2% of their mean size. Between gases, such shifts were within about 5% of those of PySCF with all electrons, though each metal had only two or three gases. No larger cell was tried, and no second code has repeated a film.", "lab_check": "Against hydroxyls' measured O 1s shifts in eight crystalline hydroxides and oxyhydroxides, r²SCAN's were 14% (0.16 eV) off on average, mostly too small, which passes our bar of 25%. LAK's and HSE06's were 12% off. In amorphous InGaZnO₄, ZnGa₂O₄ and ZnAl₂O₄, seven separations of O 1s from a metal's line, less the same in that metal's own oxide, were 92% (0.23 eV) off in r²SCAN, which misses that bar, though the sources themselves scatter by 0.1 to 0.3 eV. The shifts of metal–metal bonds in GaSe and InSe had the right sign and were 33% too small, but are too few for a test. No shift at a vacancy or a hydride was checked.", "series": "XPS shifts: pairs of H in oxygen vacancies in amorphous Ga–Zn oxide (Ga:Zn = 1:5)", "cell": {"name": "cell 1, site 86", "atoms_with_no_defect": "Ga12 Zn60 O78", "side_Å": 12.43, "film's_density_g/cm³": 5.27}, "charge": "0", "hydrogen_is": "two H on metals", "metals_about_the_vacant_site_in_the_perfect_film": "Ga2Zn", "atoms_within_4_Å_of_the_defect_or_described_below,_by_their_numbers_in_this_cell,_xyz_in_Å": "the vacant site: 0.02 0.04 0.23; H 149: 0.00 0.00 0.00; H 150: 2.69 -0.04 -3.40; Ga 8: -1.52 0.10 -0.44; Ga 4: 1.50 0.05 -4.56; Zn 20: 4.27 -0.08 -4.05; Zn 54: 1.61 -0.13 -0.73; O 82: 2.48 -0.63 0.94; O 121: 1.25 1.85 -4.63; O 145: 2.39 -0.78 -6.00; O 112: 4.90 -1.66 -3.10; O 136: 0.24 -1.14 -4.14; O 127: 2.19 1.62 -1.23; O 111: 5.18 1.07 -2.83; O 118: -2.11 1.81 -0.57; O 143: 1.59 -1.90 -1.54; Zn 19: 3.46 -2.51 -2.17; O 97: -1.85 -1.02 -1.95; O 75: -2.76 -0.86 0.51; Ga 0: 1.96 0.25 2.44; Zn 35: 1.62 2.74 -2.89; Zn 48: 4.21 1.43 -1.23; O 88: 0.43 -0.30 3.22; Zn 70: -0.18 -1.99 -2.50; O 95: -1.36 1.78 2.56; O 101: 4.76 0.49 -5.88; O 119: 1.92 2.06 2.11; Zn 58: 1.72 -3.08 0.05; O 79: 0.82 -3.10 1.66; Zn 64: 0.13 3.03 2.29; Zn 62: 2.30 2.88 0.31; Ga 10: 3.23 0.55 5.43; O 142: 3.22 3.73 -3.13; Zn 43: 0.77 -2.14 3.36; Zn 71: 2.14 -2.59 6.13; Zn 34: -6.12 -0.57 -1.89; Ga 2: -3.28 -0.98 2.21; Zn 55: -1.72 2.63 -2.45", "about_this_form": ["The film doesn't go back once this defect is undone, so its changes include a lasting rearrangement."], "atoms": [{"line": "O 1s of atom 95", "is": "the most changed O within 4 Å", "neighbours_(and_how_many_O_each_metal_has)": "Zn at 1.97 Å (4 O), Ga at 1.97 Å (5 O), Zn at 2.03 Å (5 O)", "from_the_defect_Å": 3.22, "in_the_perfect_film": "Ga at 1.86 Å (4 O), Zn at 1.93 Å (4 O), Zn at 2.10 Å (4 O), Zn at 2.19 Å (4 O)", "moved_from_there_Å": 0.52, "initial-state_shift_in_r²SCAN_eV": -0.58, "of_which_the_change_from_the_perfect_film_eV": -0.82, "shift_with_the_hole_eV": {"r²SCAN": -0.86, "LAK": -0.86, "HSE06": -0.9}}, {"line": "Ga 2p of atom 8", "is": "the nearest metal to an H on metal", "neighbours": "O at 1.81, 1.84 and 1.91 Å; H at 1.59 Å; nearest metal Zn at 2.87 Å", "from_the_defect_Å": 1.59, "in_the_perfect_film": "O at 1.80, 1.81, 1.83 and 1.87 Å; nearest metal Zn at 2.82 Å", "moved_from_there_Å": 0.13, "initial-state_shift_in_r²SCAN_eV": 0.23, "of_which_the_change_from_the_perfect_film_eV": 0.23, "shift_with_the_hole_eV": {"r²SCAN": 0.11, "LAK": 0.11, "HSE06": 0.13}}, {"line": "Ga 2p of atom 4", "is": "the nearest metal to an H on metal", "neighbours": "O at 1.78, 1.81 and 1.89 Å; H at 1.66 Å; nearest metal Zn at 2.82 Å", "from_the_defect_Å": 1.66, "in_the_perfect_film": "O at 1.78, 1.81, 1.84 and 1.96 Å; nearest metal Zn at 2.68 Å", "moved_from_there_Å": 0.54, "initial-state_shift_in_r²SCAN_eV": 0.03, "of_which_the_change_from_the_perfect_film_eV": -0.5, "shift_with_the_hole_eV": {"r²SCAN": -0.11, "LAK": -0.12, "HSE06": -0.1}}], "other_atoms_within_4_Å": {"columns": "the atom (and its neighbours), its distance from the defect in Å, its initial-state shift in r²SCAN, and the change in that from the perfect film, in eV", "rows": ["Zn 20 (3 O and 1 H, was 4 O) 1.71 0.19 -0.02", "Zn 54 (3 O and 1 H, was 4 O) 1.77 0.48 0.63", "O 82 (GaZn2, was Zn4) 2.65 -0.33 -0.09", "O 121 (GaZn3) 2.68 -0.24 -0.81", "O 145 (Ga2Zn, was Ga2Zn2) 2.71 0.49 -0.65", "O 112 (Zn4) 2.76 -0.36 -0.38", "O 136 (GaZn2) 2.78 -0.58 -0.38", "O 127 (Zn4) 2.79 0.16 0.06", "O 111 (Zn4, was Zn3) 2.79 -0.72 0.00", "O 118 (GaZn3) 2.84 -0.20 -0.25", "O 143 (Zn4) 2.85 0.05 -0.01", "Zn 19 (4 O) 2.86 -0.21 -0.02", "O 97 (GaZn3) 2.87 0.19 -0.28", "O 75 (Ga2Zn) 2.94 0.06 -0.12", "Ga 0 (4 O) 2.95 -0.20 -0.23", "Zn 35 (4 O) 3.03 -0.70 -0.54", "Zn 48 (4 O) 3.03 -0.04 -0.04", "O 88 (Ga2Zn) 3.04 -0.49 -0.51", "Zn 70 (4 O) 3.20 -0.42 -0.43", "O 101 (GaZn3) 3.27 0.52 0.07", "O 119 (GaZn3) 3.35 0.30 0.06", "Zn 58 (4 O) 3.53 -0.27 -0.01", "O 79 (GaZn2) 3.55 -0.68 -0.18", "Zn 64 (4 O) 3.63 0.29 -0.30", "Zn 62 (4 O) 3.64 0.19 0.04", "Ga 10 (4 O) 3.69 0.34 0.19", "O 142 (Zn3) 3.82 -0.95 -0.59", "Zn 43 (4 O) 3.89 -0.18 0.20", "Zn 71 (3 O, was 4 O) 3.90 1.18 0.38", "Zn 34 (5 O, was 4 O) 3.96 -0.50 -0.31", "Ga 2 (4 O) 3.99 -0.05 -0.28", "Zn 55 (4 O) 3.99 -0.55 -0.31"]}, "initial-state_shifts_in_r²SCAN_of_the_cell's_77_O": {"mean_change_from_the_perfect_film_of_the_17_within_4_Å_eV": -0.29, "greatest_eV": {"here": 0.63, "at_the_same_sites_in_the_perfect_film": 1.13}, "number_over_+0.8_eV": {"here": 0, "at_the_same_sites_in_the_perfect_film": 1}}, "mean_seconds_for_one_hole_on_16_vCPUs,_with_the_last_two_starting_from_r²SCAN's_orbitals": {"the start in PBEsol": 172, "r²SCAN": 223, "LAK": 272, "HSE06": 2000}, "run_times": ["r²SCAN ground state, with core levels and field gradients, in VASP, 2 runs (150 to 151 atoms): 291 to 457 s each on 16 vCPUs (AMD EPYC, Intel Xeon).", "single points with a core hole in r²SCAN, then LAK, then HSE06, in VASP, 3 runs (151 atoms): 2,164 to 3,260 s each on 16 vCPUs (AMD EPYC, Intel Xeon).", "LAK ground state, with core levels and field gradients, in VASP (151 atoms): 567 s on 16 vCPUs (AMD EPYC).", "HSE06 ground state, with core levels and field gradients, in VASP (151 atoms): 3,334 s on 16 vCPUs (AMD EPYC)."]}